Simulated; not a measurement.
{"formula": "AuS", "space_group": "C2/m", "property": "Seebeck coefficient against doping and temperature", "of": {"carriers": "electrons"}, "method": {"name": "Boltzmann equation at a constant relaxation time, on r²SCAN's bands with spin–orbit coupling and without rVV10", "program": "The DFT code and BoltzTraP2 26.3.1", "known_error": "In our tests on 18 doped crystals with gaps under 1 eV in r²SCAN, it missed 76 measured coefficients by 24 μV/K in the median, and nine in ten by under 100."}, "notes": ["BoltzTraP2 interpolated the bands from 666 k-points that symmetry leaves distinct, and misses further points near the edges by about 1 meV.", "The undoped values hang on the gap, and the coefficient above all on the assumption that electrons and holes have the same relaxation time. At 300 K they hold only for a perfect crystal, since a real one's defects can outnumber so few carriers. At 300 K the coefficient can be tens of μV/K off, since the sums count no state over 18 kT from the Fermi level.", "Each mass is that of one parabolic band with as many electrons and the same conductivity or Seebeck coefficient. Those are of the electrons alone, and count the undoped crystal's own among them.", "The values without an axis are for grains of all orientations side by side. In so low a symmetry the axes are the conductivity's principal ones, which are found anew at each doping and temperature.", "While one sign of carrier conducts, the coefficient depends on how the relaxation time changes with energy, and not on its length. The second set of values has scattering in proportion to the density of states, which in doped crystals missed measurements by more, nearly always falling short, and sometimes had the wrong sign.", "The highest power factor is sought among the dopings of 10¹⁷ to 10²¹ per cm³ that give the coefficient the carriers' own sign, and leave the Fermi level within 0.5 eV of the gap.", "Doping only moves the Fermi level in the static crystal's bands, which is crude at 10²¹ per cm³. Phonon drag and polarons are left out, and whether the crystal can be so doped or so heated isn't calculated."], "caution": "Some of these results are doubtful; see the notes after them.", "values": {"net_doping_per_cm3": [1e+18, 1e+19, 1e+20, 1e+21], "seebeck_coefficient_microvolt_per_K": {"300 K": [-498, -302, -121, -28], "600 K": [-481, -381, -192, -56], "900 K": [-190, -331, -237, -84]}, "seebeck_coefficient_with_scattering_by_density_of_states_microvolt_per_K": {"300 K": [-460, -265, -93, -8], "600 K": [-488, -341, -153, -20], "900 K": [-305, -336, -192, -34]}, "seebeck_coefficient_by_axis_microvolt_per_K": {"best conducting": {"300 K": [-495, -299, -119, -29], "600 K": [-485, -377, -188, -58], "900 K": [-210, -337, -232, -86]}, "second": {"300 K": [-498, -301, -121, -26], "600 K": [-511, -382, -192, -52], "900 K": [-256, -354, -239, -79]}, "third": {"300 K": [-535, -337, -148, -35], "600 K": [-249, -411, -222, -68], "900 K": [136, -154, -264, -99]}}, "conductivity_over_relaxation_time_1e18_per_ohm_m_s": {"300 K": [0.08, 0.8, 7.7, 60], "600 K": [0.094, 0.75, 7.3, 59], "900 K": [0.58, 0.95, 6.9, 56]}, "conductivity_over_relaxation_time_by_axis_1e18_per_ohm_m_s": {"best conducting": {"300 K": [0.12, 1.2, 11, 85], "600 K": [0.14, 1.1, 11, 83], "900 K": [0.8, 1.3, 9.8, 80]}, "second": {"300 K": [0.11, 1.1, 11, 81], "600 K": [0.13, 1.0, 10, 79], "900 K": [0.74, 1.3, 9.6, 75]}, "third": {"300 K": [0.0093, 0.095, 1.1, 15], "600 K": [0.018, 0.12, 1.3, 15], "900 K": [0.2, 0.22, 1.4, 14]}}, "undoped_seebeck_coefficient_microvolt_per_K": {"300 K": -411, "600 K": -225, "900 K": -158}, "undoped_seebeck_coefficient_with_scattering_by_density_of_states_microvolt_per_K": {"300 K": -643, "600 K": -390, "900 K": -291}, "undoped_seebeck_coefficient_by_axis_microvolt_per_K": {"best conducting": {"300 K": -400, "600 K": -236, "900 K": -179}, "second": {"300 K": -624, "600 K": -343, "900 K": -230}, "third": {"300 K": 472, "600 K": 247, "900 K": 169}}, "undoped_conductivity_over_relaxation_time_1e18_per_ohm_m_s": {"300 K": 7.1e-05, "600 K": 0.049, "900 K": 0.56}, "undoped_conductivity_over_relaxation_time_by_axis_1e18_per_ohm_m_s": {"best conducting": {"300 K": 0.00011, "600 K": 0.071, "900 K": 0.77}, "second": {"300 K": 8.8e-05, "600 K": 0.061, "900 K": 0.7}, "third": {"300 K": 2e-05, "600 K": 0.017, "900 K": 0.2}}, "undoped_carriers_of_each_sign_per_cm3": {"300 K": 620000000000000.0, "600 K": 4.5e+17, "900 K": 5.4e+18}, "fermi_level_above_the_conduction_band_bottom_eV": {"300 K": [-0.09, -0.03, 0.06, 0.33], "600 K": [-0.22, -0.11, 0.03, 0.32], "900 K": [-0.25, -0.19, -0.01, 0.31]}, "conductivity_mass_in_electron_masses": {"300 K": [0.35, 0.35, 0.36, 0.47], "600 K": [0.37, 0.37, 0.38, 0.48], "900 K": [0.4, 0.4, 0.41, 0.5]}, "seebeck_mass_in_electron_masses": {"300 K": [1.0, 1.0, 0.99, 0.93], "600 K": [0.98, 0.98, 0.96, 0.95], "900 K": [0.96, 0.96, 0.96, 0.98]}, "highest_power_factor_over_relaxation_time_1e10_W_per_m_K2_s": {"300 K": 12, "600 K": 28, "900 K": 47}, "doping_at_that_power_factor_per_cm3": {"300 K": 7e+19, "600 K": 2e+20, "900 K": 3e+20}, "seebeck_coefficient_at_that_power_factor_microvolt_per_K": {"300 K": -145, "600 K": -152, "900 K": -151}, "gap_of_these_bands_eV": 0.57}, "structure": {"cell": {"a": 8.185, "b": 3.503, "c": 6.198, "beta": 103.95}, "sites": [["Au", "2a", 0, 0, 0], ["Au", "2d", 0, 0.5, 0.5], ["S", "4i", 0.1454, 0, 0.7252]], "relaxed_in": "r²SCAN+rVV10", "starting_structure": "a calculated one from the Open Quantum Materials Database"}, "ground_state": {"method": "r²SCAN+rVV10", "program": "dft", "energy_above_hull_meV_per_atom": 0, "magnetic_order": "none"}, "notes_on_the_results": {"notes": ["The undoped crystal's own electrons and holes change the coefficient by 10 μV/K or more up to 10¹⁸ per cm³ at 600 K and up to 10¹⁹ at 900 K, and the second set's often at heavier doping and lower temperature too. Those values hang on the gap, and on giving electrons and holes the same relaxation time. r²SCAN usually makes a gap too narrow. HSE06 gives these bands a gap of 1.00 eV.", "The bands have a gap of 0.57 eV, against a gap of 0.57 eV without spin–orbit coupling.", "Within 0.3 eV of their bottom, the conduction bands have minima at a point near k = (1, 0.3, 0) (2 valleys). Here k is in the reciprocal axes of the conventional cell. Valleys with a barrier of under 15 meV between them count as one.", "The remaining notes are on the crystal's structure and ground state.", "At its size, the gap in r²SCAN+rVV10 is typically 20 to 40% too narrow, by our tests, and can be under half the real one."]}, "run_times": {"this_property": ["r²SCAN single point, 2 runs (4 atoms): 7 s (120 k-points) and 11 s (480 k-points) on 4 vCPUs (Intel Xeon).", "r²SCAN single point with band energies, 3 runs (4 atoms, 240 k-points): from 10 s (bands at 41 k-points) to 16 s (bands at 370 k-points) on 4 vCPUs (Intel Xeon), summing to 40 s.", "r²SCAN+SOC single point with band energies, 3 runs (4 atoms, 240 k-points): from 7 s (bands at 134 k-points) to 11 s (bands at 261 k-points) on 16 vCPUs (AMD EPYC), summing to 26 s.", "BoltzTraP2, band interpolation and Boltzmann transport (4 atoms, 4 bands, 666 irreducible k-points): 9 s on 4 vCPUs (AMD EPYC).", "BoltzTraP2, band interpolation and search for valleys (4 atoms, 4 bands, 666 irreducible k-points): 8 s on 4 vCPUs (AMD EPYC).", "Together these used 12 vCPU-minutes."]}}